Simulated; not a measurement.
{"subject": "Diffusion of Pd in place of Cu, with one Cu vacancy, along the (211) twin boundary of CuAl2 (θ phase)", "series": ["Vacancies, alone or with a guest, diffusing along the (211) twin boundary of CuAl2 (θ phase), in which the moving element changes", "Diffusion of Pd in place of Cu, with one Cu vacancy, along grain boundaries of CuAl2 (θ phase), in which the boundary changes"], "method": "Plane-wave PAW r²SCAN, at a cutoff of 450 eV, with no spin–orbit coupling, zero-point energy, tunnelling or entropy. The periodic cell has 144 sites and one defect, 8.4 Å from its images. Its size is fixed, as are the atoms at its second boundary, 14.1 Å away. The perfect crystal's cell has 96 sites, and meshes that are about as dense. A learned potential proposed the defect's forms and the hops between them, some of several atoms at once, within about 4.5 Å of the boundary. An optimiser of ours then relaxed on r²SCAN's forces the forms that might be lowest, and the forms and saddles of the lowest routes, aiming at 0.03 eV/Å, on 5 k-points and with a Gaussian smearing of 0.25 eV. Those runs had no spin. It passed by those of the host's hops that the potential, corrected by the case's DFT results, put about 0.3 eV or more under their route's top. Hops in which atoms pass from site to site in a ring round the cell, or that take an antisite about half its width from the rest of the defect, were left out. Each relaxed hop was traced from end to end, in steps that move no atom by more than about 1 Å, so a short one may have no points but its ends and its top. No frequencies were calculated. Each energy is a single point on 27 k-points, with a search for lower electronic states, extrapolated from a smearing of 0.15 eV. There the program solves a few k-points and interpolates to the rest, and the search's trials take a coarser mesh. The other methods are such single points on r²SCAN's deciding structures, on 27 k-points, scaled to their own volume of CuAl2: PBEsol (360 eV, lengths × 1.0011) and RPBE (360 eV, lengths × 1.0199). Lengths, charges and moments are r²SCAN's. A route is a chain of hops that carries Pd on without end, at least partly along the named direction, and its migration barrier is its highest point over that defect's lowest form. A guest and its vacancy or extra atom travel together, within about half the cell's width, so routes on which they part are left out. Of the host's atoms only Cu was sent from site to site, so forms and routes with antisites weren't sought, though any that turned up count. They could raise or lower the barrier. Each migration barrier counts from the lowest state in its own cell, so where the boundary binds the mover it can have a higher one than the crystal and still carry more.", "known_errors": "In random cases without a gap, a second search, twice as hard and on another potential, changed the easiest direction's value by 0.03 eV on average (2% of the mean value), and by over 0.1 eV in 4 of 32, and the other direction's by 0.02 eV on average (1% of the mean value), and by over 0.1 eV in 3 of 32. In tests, mostly of metals' grain boundaries, a new search in a cell of about twice the area changed the easiest direction's value by 0.15 eV on average (8% of the mean value), and by over 0.1 eV in 7 of 12, and the other direction's by 0.13 eV on average (6% of the mean value), and by over 0.1 eV in 3 of 11. One ordered boundary or interface at 0 K isn't a real one, which is more disordered and has many routes. ", "lab_check": "Too few measurements could be compared to pass or fail our migration barriers in conducting compounds. The mean error of r²SCAN was 1.56 eV for 3 loosely measured activation energies of guests in films of TiN (205% of their size, with all of ours too high). Such measurements disagree widely, and a film may have open gaps between its grains.", "clean_boundary": {"method": "r²SCAN", "crystal": "θ phase", "disorientation_deg": 68.16, "energy_J_m2": 0.283, "excess_volume_A": -0.0, "work_of_separation_J_m2": 2.2, "roomiest_hole_radius_A": 2.11, "roomiest_hole_radius_in_the_bulk_A": 1.85, "repeat_in_coincidence_cells": 1, "found_by": "A search of 873 trials on interatomic potentials, ranked by the learned PET-MAD, varied the grains' slide, the boundary's number of atoms and its repeat, at the crystal's composition. r²SCAN relaxed the lowest candidates, and this is the lowest of those that ended soundly, or the simplest that ties with it."}, "doubts": ["At the boundary a lone Cu vacancy's lowest route passes through antisites in r²SCAN. Those weren't sought systematically beside the guest, so the guest's barrier may be too high, and its values don't compare with that vacancy's.", "Some of these results are doubtful; see the notes after them."], "in_the_perfect_crystal": [{"defect": "Pd in place of Cu, with one Cu vacancy", "searched": {"PET-MAD": {"starts": 111, "forms": 52, "paths": 247}, "r²SCAN": {"forms": 6, "paths": 4, "further_tops_looked_at": 3}}, "forms": [{"form": "A", "Pd": {"neighbours_A": {"Al": [2.52, 2.52, 2.52, 2.53, 2.6, 2.6, 2.61, 2.61], "Cu": [2.57]}, "next_atom_beyond_those_A": 4.1, "Voronoi_volume_A3": 13.9, "from_the_nearest_Cu_site_A": 0.12, "Bader_charge_e": -3.35}, "emptiest_Cu_site_before_it_was_emptied": {"neighbours_A": {"Cu": [2.4, 2.4], "Al": [2.56, 2.56, 2.56, 2.56, 2.56, 2.56, 2.56, 2.56]}, "next_atom_beyond_those_A": 4.24, "Voronoi_volume_A3": 12.1}, "nearest_atom_to_that_site_now_A": 2.28, "Pd_to_that_A": 2.28, "over_the_lowest_form_eV": {"r²SCAN": 0.0}}, {"form": "B", "Pd": {"neighbours_A": {"Al": [2.57, 2.57, 2.57, 2.57, 2.57, 2.57, 2.57, 2.57], "Cu": [2.57, 2.58]}, "next_atom_beyond_those_A": 4.23, "Voronoi_volume_A3": 12.7, "from_the_nearest_Cu_site_A": 0.0, "Bader_charge_e": -3.25}, "emptiest_Cu_site_before_it_was_emptied": {"neighbours_A": {"Cu": [2.4, 2.4], "Al": [2.56, 2.56, 2.56, 2.56, 2.56, 2.56, 2.56, 2.56]}, "next_atom_beyond_those_A": 4.24, "Voronoi_volume_A3": 12.1}, "nearest_atom_to_that_site_now_A": 2.22, "Pd_to_that_A": 4.8, "over_the_lowest_form_eV": {"r²SCAN": 0.07}}, {"form": "C", "Pd": {"neighbours_A": {"Cu": [2.47, 2.47], "Al": [2.58, 2.58, 2.58, 2.58, 2.58, 2.58, 2.58, 2.62]}, "next_atom_beyond_those_A": 4.24, "Voronoi_volume_A3": 12.7, "from_the_nearest_Cu_site_A": 0.0, "Bader_charge_e": -3.09}, "emptiest_Cu_site_before_it_was_emptied": {"neighbours_A": {"Cu": [2.4, 2.4], "Al": [2.56, 2.56, 2.56, 2.56, 2.56, 2.56, 2.56, 2.56]}, "next_atom_beyond_those_A": 4.24, "Voronoi_volume_A3": 12.1}, "nearest_atom_to_that_site_now_A": 2.33, "Pd_to_that_A": 4.88, "over_the_lowest_form_eV": {"r²SCAN": 0.16}}, {"form": "D", "Pd": {"neighbours_A": {"Al": [2.52, 2.54, 2.55, 2.58, 2.6, 2.61, 2.61, 2.63], "Cu": [2.59, 2.64]}, "next_atom_beyond_those_A": 4.07, "Voronoi_volume_A3": 13.0, "from_the_nearest_Cu_site_A": 0.12}, "antisites": ["Al on Cu, 2.6 Å from the empty site", "Cu on Al, 2.9 Å from the empty site"], "atoms_between_sites": ["Al"], "element_of_the_empty_site": "Al", "emptiest_Cu_site_before_it_was_emptied": {"neighbours_A": {"Cu": [2.4, 2.4], "Al": [2.56, 2.56, 2.56, 2.56, 2.56, 2.56, 2.56, 2.56]}, "next_atom_beyond_those_A": 4.24, "Voronoi_volume_A3": 12.1}, "nearest_atom_to_that_site_now_A": 0.53, "Pd_to_that_A": 4.83, "host_atoms_well_off_their_sites": 3, "over_the_lowest_form_eV": {"r²SCAN": 1.03}}], "main_hops": [{"hop": 1, "between_forms": ["A", "A"], "atoms_that_move_A": [["Pd", 2.15]], "Pd_at_the_top": {"neighbours_A": {"Al": [2.48, 2.48, 2.48, 2.49]}, "next_atom_beyond_those_A": 3.1, "Voronoi_volume_A3": 16.0, "Bader_charge_e": -2.24}, "top_over_its_two_ends_eV": {"r²SCAN": [0.89, 0.89]}, "top_over_the_lowest_form_eV": {"r²SCAN": 0.89}}, {"hop": 2, "between_forms": ["one that isn't listed", "one that isn't listed"], "atoms_that_move_A": [["Cu", 2.27]], "Cu_at_the_top": {"neighbours_A": {"Cu": [2.4, 2.89], "Al": [2.44, 2.45, 2.59, 2.65, 2.66]}, "next_atom_beyond_those_A": 3.14, "Voronoi_volume_A3": 16.4}, "top_over_the_lowest_form_eV": {"r²SCAN": 1.41}}, {"hop": 3, "between_forms": ["D", "C"], "atoms_that_move_A": [["Cu", 3.08], ["Al", 2.08], ["Al", 1.83]], "Cu_at_the_top": {"neighbours_A": {"Al": [2.39, 2.41, 2.64, 2.66, 2.73], "Pd": [2.51], "Cu": [2.7]}, "next_atom_beyond_those_A": 3.18, "Voronoi_volume_A3": 16.4}, "top_over_its_two_ends_eV": {"r²SCAN": [0.46, 1.33]}, "top_over_the_lowest_form_eV": {"r²SCAN": 1.49}}], "lowest_route_in_any_direction": {"hops_in_a_repeat": 22, "repeat_A": 4.8, "highest_hop": 3, "migration_barrier_eV": {"r²SCAN": 1.49, "PBEsol": 1.52, "RPBE": 1.27}}}], "at_the_boundary": [{"defect": "Pd in place of Cu, with one Cu vacancy", "searched": {"PET-MAD": {"starts": 542, "forms": 355, "paths": 637}, "r²SCAN": {"forms": 51, "paths": 26, "further_tops_looked_at": 17}}, "forms": [{"form": "A", "Pd": {"height_A": 1.58, "neighbours_A": {"Al": [2.52, 2.53, 2.57, 2.58, 2.61, 2.67, 2.73, 2.78, 3.1], "Cu": [2.7]}, "next_atom_beyond_those_A": 3.73, "Voronoi_volume_A3": 15.1, "from_the_nearest_Cu_site_A": 0.29}, "emptiest_Cu_site_before_it_was_emptied": {"height_A": 0.71, "neighbours_A": {"Cu": [2.38, 2.42, 2.47], "Al": [2.54, 2.55, 2.56, 2.57, 2.64, 2.67, 2.78]}, "next_atom_beyond_those_A": 3.09, "Voronoi_volume_A3": 12.7}, "nearest_atom_to_that_site_now_A": 2.18, "Pd_to_that_A": 2.18, "over_the_lowest_form_eV": {"r²SCAN": 0.0}}, {"form": "B", "Pd": {"height_A": 0.39, "neighbours_A": {"Al": [2.54, 2.54, 2.55, 2.57, 2.57, 2.58, 2.6, 2.62], "Cu": [2.58]}, "next_atom_beyond_those_A": 4.12, "Voronoi_volume_A3": 14.1, "from_the_nearest_Cu_site_A": 0.11, "Bader_charge_e": -3.32}, "emptiest_Cu_site_before_it_was_emptied": {"height_A": 0.71, "neighbours_A": {"Cu": [2.38, 2.42, 2.47], "Al": [2.54, 2.55, 2.56, 2.57, 2.64, 2.67, 2.78]}, "next_atom_beyond_those_A": 3.09, "Voronoi_volume_A3": 12.7}, "nearest_atom_to_that_site_now_A": 2.26, "Pd_to_that_A": 2.32, "over_the_lowest_form_eV": {"r²SCAN": 0.04}}, {"form": "C", "Pd": {"height_A": 3.01, "neighbours_A": {"Al": [2.44, 2.45, 2.53, 2.54, 2.58, 2.6, 2.6, 2.62], "Cu": [2.54]}, "next_atom_beyond_those_A": 4.13, "Voronoi_volume_A3": 13.3, "from_the_nearest_Cu_site_A": 0.06}, "emptiest_Cu_site_before_it_was_emptied": {"height_A": 1.82, "neighbours_A": {"Cu": [2.38, 2.46], "Al": [2.49, 2.52, 2.55, 2.57, 2.57, 2.61, 2.62, 2.71]}, "next_atom_beyond_those_A": 3.57, "Voronoi_volume_A3": 12.7}, "nearest_atom_to_that_site_now_A": 2.22, "Pd_to_that_A": 2.42, "over_the_lowest_form_eV": {"r²SCAN": 0.09}}, {"form": "D", "Pd": {"height_A": 1.68, "neighbours_A": {"Cu": [2.47, 2.58], "Al": [2.51, 2.56, 2.63, 2.65, 2.65, 2.68, 2.71, 2.74, 3.19]}, "next_atom_beyond_those_A": 3.83, "Voronoi_volume_A3": 13.7, "from_the_nearest_Cu_site_A": 0.19}, "emptiest_Cu_site_before_it_was_emptied": {"height_A": 1.82, "neighbours_A": {"Cu": [2.38, 2.46], "Al": [2.49, 2.52, 2.55, 2.57, 2.57, 2.61, 2.62, 2.71]}, "next_atom_beyond_those_A": 3.57, "Voronoi_volume_A3": 12.7}, "nearest_atom_to_that_site_now_A": 2.22, "Pd_to_that_A": 4.76, "over_the_lowest_form_eV": {"r²SCAN": 0.1}}, {"form": "E", "Pd": {"height_A": 1.64, "neighbours_A": {"Al": [2.48, 2.57, 2.61, 2.62, 2.67, 2.75], "Cu": [2.56, 2.63]}, "next_atom_beyond_those_A": 3.04, "Voronoi_volume_A3": 15.7, "from_the_nearest_Cu_site_A": 2.21, "Bader_charge_e": -2.05}, "antisites": ["Al on Cu, 4.9 Å from the empty site", "Pd on Al, 2.5 Å from the empty site"], "element_of_the_empty_site": "Cu", "emptiest_Cu_site_before_it_was_emptied": {"height_A": 1.82, "neighbours_A": {"Cu": [2.38, 2.46], "Al": [2.49, 2.52, 2.55, 2.57, 2.57, 2.61, 2.62, 2.71]}, "next_atom_beyond_those_A": 3.57, "Voronoi_volume_A3": 12.7}, "nearest_atom_to_that_site_now_A": 0.27, "Pd_to_that_A": 2.68, "host_atoms_well_off_their_sites": 1, "over_the_lowest_form_eV": {"r²SCAN": 0.73}}], "main_hops": [{"hop": 1, "between_forms": ["E", "D"], "atoms_that_move_A": [["Pd", 2.31], ["Al", 2.12]], "Pd_at_the_top": {"height_A": 2.01, "neighbours_A": {"Al": [2.41, 2.52, 2.54, 2.54, 2.62, 3.16, 3.16], "Cu": [2.58, 2.88, 2.97]}, "next_atom_beyond_those_A": 3.48, "Voronoi_volume_A3": 15.4, "Bader_charge_e": -1.9}, "top_over_its_two_ends_eV": {"r²SCAN": [0.52, 1.15]}, "top_over_the_lowest_form_eV": {"r²SCAN": 1.25}}], "lowest_route_along_[01-1]": {"hops_in_a_repeat": 16, "repeat_A": {"[01-1]": 0.84, "normal to [01-1]": 4.8}, "highest_hop": 1, "migration_barrier_eV": {"r²SCAN": 1.25, "PBEsol": 1.18, "RPBE": 1.02}}, "lowest_route_along_the_normal_to_[01-1]": {"hops_in_a_repeat": 16, "repeat_A": {"[01-1]": 0.84, "normal to [01-1]": 4.8}, "highest_hop": 1, "migration_barrier_eV": {"r²SCAN": 1.25, "PBEsol": 1.18, "RPBE": 1.02}}}], "result": {"in the perfect crystal": {"migration_barrier_eV": {"r²SCAN": 1.49, "PBEsol": 1.52, "RPBE": 1.27}}, "along [01-1]": {"migration_barrier_eV": {"r²SCAN": 1.25, "PBEsol": 1.18, "RPBE": 1.02}}, "along the normal to [01-1]": {"migration_barrier_eV": {"r²SCAN": 1.25, "PBEsol": 1.18, "RPBE": 1.02}}, "segregation_energy_eV_negative_if_bound": {"r²SCAN": -0.44, "PBEsol": -0.34, "RPBE": -0.37}, "easiest_top_over_the_lowest_state_in_the_perfect_crystal_eV": {"r²SCAN": 0.81, "PBEsol": 0.84, "RPBE": 0.65}, "easiest_direction_less_the_perfect_crystal_eV": {"r²SCAN": -0.24, "PBEsol": -0.34, "RPBE": -0.25}, "agreement": "The methods agree on the sign. In r²SCAN, PBEsol and RPBE the migration barrier is lower along the boundary. They span 0.10 eV, or 29% of the largest.", "with_the_segregation_energy_counted": {"about": "That difference plus the segregation energy is the change in the activation energy of the flux that this defect carries, while it's dilute and in equilibrium with the perfect crystal. A strongly bound one soon fills its sites, and then gains less. Another defect may carry more.", "easiest_direction_less_the_perfect_crystal_eV": {"r²SCAN": -0.69, "PBEsol": -0.67, "RPBE": -0.62}, "agreement": "The methods agree on the sign. In r²SCAN, PBEsol and RPBE that flux has a lower activation energy along the boundary. They span 0.07 eV, or 10% of the largest."}, "log10_rates": {"about": "The common logarithm of (kT/h) exp(−E/kT), per second, with that migration barrier as E. The prefactor is assumed, and entropies and correlation are left out, so it may be off by a few powers of ten. It's for a defect that is already there.", "at_100_C": {"easiest direction": {"r²SCAN": -4.0, "PBEsol": -3.0, "RPBE": -0.9, "spread": 3.1}, "perfect crystal": {"r²SCAN": -7.2, "PBEsol": -7.6, "RPBE": -4.3, "spread": 3.3}}, "at_400_C": {"easiest direction": {"r²SCAN": 3.8, "PBEsol": 4.3, "RPBE": 5.5, "spread": 1.7}, "perfect crystal": {"r²SCAN": 2.0, "PBEsol": 1.8, "RPBE": 3.6, "spread": 1.8}}}}, "structures": {"of": "Pd in place of Cu, with one Cu vacancy, at the boundary, relaxed in r²SCAN", "cell_A": [[6.8402, -4.8015, 0.0], [1.689, 9.603, 0.0], [0.0, 0.0, 28.1067]], "boundary_at_z_A": 14.05, "symbols": "Al Al Al Al Al Al Al Al Al Al Al Al Al Al Al Al Cu Cu Cu Cu Cu Cu Cu Cu Al Al Al Al Al Al Al Al Al Al Al Al Al Al Al Al Al Al Al Al Al Al Al Al Al Al Al Al Al Al Al Al Al Al Al Al Al Al Al Al Al Al Al Al Al Al Al Al Al Al Al Al Al Al Al Al Al Al Al Al Al Al Al Al Al Al Al Al Al Al Al Al Al Al Al Al Al Al Al Al Cu Cu Cu Cu Cu Cu Cu Cu Cu Cu Cu Cu Cu Cu Cu Cu Cu Cu Cu Cu Cu Cu Cu Cu Cu Cu Cu Cu Cu Cu Cu Cu Cu Cu Cu Cu Cu Cu Pd", "lowest_form_A": [[5.3, 4.05, 1.02], [6.82, 1.18, 1.32], [2.38, 4.43, 1.5], [3.8, 1.88, 1.7], [5.43, 0.67, 26.75], [0.71, 0.08, 27.03], [3.82, 3.08, 27.09], [7.02, 2.82, 27.39], [6.14, 8.85, 1.02], [7.67, 5.98, 1.32], [3.22, 9.23, 1.5], [4.64, 6.68, 1.7], [6.27, 5.47, 26.75], [1.55, 4.88, 27.03], [4.67, 7.88, 27.09], [7.87, 7.62, 27.39], [1.46, 2.08, 0.71], [7.63, 3.55, 1.82], [1.59, 2.34, 26.37], [3.09, 0.71, 27.65], [2.31, 6.88, 0.71], [8.48, 8.35, 1.82], [2.43, 7.14, 26.37], [3.93, 5.51, 27.65], [1.46, 2.06, 3.27], [3.85, 4.24, 3.68], [6.16, 2.62, 3.72], [8.48, 4.71, 4.01], [5.3, 0.24, 5.62], [7.64, 2.38, 5.94], [2.32, 0.76, 6.07], [4.65, 2.92, 6.36], [2.3, 3.17, 7.98], [3.8, 0.52, 8.3], [6.99, 3.71, 8.37], [0.82, 1.03, 8.71], [6.14, 1.34, 10.29], [0.81, 3.44, 10.59], [3.19, 1.83, 10.76], [5.49, 4.05, 11.03], [3.17, 4.24, 12.68], [7.96, 4.78, 13.13], [4.71, 1.74, 13.07], [1.67, 2.05, 13.26], [3.22, 0.72, 15.08], [1.6, 3.62, 15.36], [6.08, 0.3, 15.54], [4.71, 2.9, 15.75], [7.03, 2.7, 17.31], [4.62, 0.56, 17.74], [2.3, 2.15, 17.68], [0.01, 0.06, 18.03], [3.21, 4.57, 19.66], [0.88, 2.42, 19.95], [6.2, 4.03, 20.12], [3.86, 1.87, 20.41], [6.23, 1.65, 22.0], [4.72, 4.29, 22.36], [1.55, 1.1, 22.39], [7.72, 3.78, 22.75], [2.4, 3.5, 24.31], [7.73, 1.4, 24.6], [5.36, 3.0, 24.81], [3.06, 0.8, 25.09], [2.3, 6.86, 3.27], [4.69, 9.04, 3.68], [7.0, 7.42, 3.71], [9.32, 9.52, 4.01], [6.15, 5.04, 5.62], [8.49, 7.18, 5.94], [3.16, 5.56, 6.07], [5.5, 7.72, 6.36], [3.15, 7.97, 7.97], [4.65, 5.34, 8.31], [7.83, 8.5, 8.38], [1.66, 5.85, 8.7], [7.01, 6.16, 10.29], [1.66, 8.26, 10.58], [4.04, 6.64, 10.76], [6.35, 8.82, 11.06], [4.02, 8.95, 12.67], [8.72, 9.6, 13.03], [5.59, 6.54, 13.01], [2.39, 6.84, 13.32], [4.07, 5.55, 15.08], [2.52, 8.35, 15.43], [6.88, 5.1, 15.59], [5.58, 7.74, 15.74], [7.87, 7.5, 17.25], [5.47, 5.35, 17.78], [3.19, 6.96, 17.78], [0.87, 4.85, 18.05], [4.05, 9.37, 19.65], [1.71, 7.22, 19.99], [7.05, 8.83, 20.1], [4.72, 6.68, 20.41], [7.08, 6.46, 22.01], [5.58, 9.1, 22.35], [2.39, 5.9, 22.4], [8.56, 8.59, 22.75], [3.25, 8.3, 24.32], [8.58, 6.21, 24.6], [6.2, 7.8, 24.81], [3.91, 5.6, 25.09], [5.33, 0.3, 3.06], [3.81, 1.76, 4.25], [2.3, 3.22, 5.42], [8.49, 4.71, 6.57], [6.15, 1.38, 7.76], [4.64, 2.86, 8.91], [3.15, 4.31, 10.12], [0.8, 0.96, 11.27], [6.96, 2.54, 12.33], [5.49, 4.12, 13.6], [7.02, 2.65, 14.76], [3.18, 4.47, 17.09], [4.68, 3.02, 18.3], [6.21, 1.57, 19.44], [0.02, 0.09, 20.61], [2.37, 3.43, 21.77], [3.89, 1.96, 22.96], [5.39, 0.53, 24.17], [7.74, 3.89, 25.31], [6.17, 5.1, 3.06], [4.65, 6.56, 4.24], [3.14, 8.02, 5.41], [9.34, 9.51, 6.57], [7.0, 6.18, 7.74], [5.5, 7.66, 8.91], [4.01, 9.11, 10.11], [1.64, 5.78, 11.26], [7.86, 7.3, 12.41], [6.37, 8.87, 13.64], [1.7, 6.01, 15.86], [4.02, 9.27, 17.12], [5.55, 7.82, 18.3], [7.07, 6.37, 19.45], [0.87, 4.89, 20.61], [3.22, 8.23, 21.78], [4.74, 6.76, 22.96], [6.24, 5.33, 24.16], [8.59, 8.69, 25.31], [0.74, 1.26, 15.63]], "top_of_the_easiest_route_A": [[5.3, 4.05, 1.02], [6.82, 1.18, 1.32], [2.38, 4.43, 1.5], [3.8, 1.88, 1.7], [5.43, 0.67, 26.75], [0.71, 0.08, 27.03], [3.82, 3.08, 27.09], [7.02, 2.82, 27.39], [6.14, 8.85, 1.02], [7.67, 5.98, 1.32], [3.22, 9.23, 1.5], [4.64, 6.68, 1.7], [6.27, 5.47, 26.75], [1.55, 4.88, 27.03], [4.67, 7.88, 27.09], [7.87, 7.62, 27.39], [1.46, 2.08, 0.71], [7.63, 3.55, 1.82], [1.59, 2.34, 26.37], [3.09, 0.71, 27.65], [2.31, 6.88, 0.71], [8.48, 8.35, 1.82], [2.43, 7.14, 26.37], [3.93, 5.51, 27.65], [1.46, 2.07, 3.27], [3.84, 4.25, 3.68], [6.15, 2.62, 3.71], [8.47, 4.73, 4.01], [5.29, 0.25, 5.62], [7.63, 2.41, 5.93], [2.3, 0.78, 6.07], [4.64, 2.94, 6.35], [2.3, 3.2, 7.96], [3.79, 0.57, 8.3], [6.97, 3.74, 8.37], [0.8, 1.08, 8.7], [6.13, 1.39, 10.27], [0.81, 3.5, 10.55], [3.16, 1.88, 10.76], [5.48, 4.06, 11.05], [3.15, 4.26, 12.65], [7.91, 4.85, 13.08], [4.67, 1.77, 13.02], [1.48, 2.25, 13.44], [3.12, 0.77, 15.04], [1.66, 4.58, 15.11], [5.86, 0.21, 15.45], [4.84, 2.85, 15.76], [7.2, 2.59, 17.3], [4.72, 0.48, 17.76], [2.55, 2.09, 18.13], [0.05, 0.12, 18.02], [3.25, 4.51, 19.64], [0.83, 2.41, 20.12], [6.25, 4.0, 20.11], [3.97, 1.86, 20.46], [6.29, 1.62, 22.02], [4.76, 4.27, 22.34], [1.57, 1.08, 22.44], [7.74, 3.77, 22.76], [2.42, 3.48, 24.34], [7.74, 1.4, 24.61], [5.37, 2.99, 24.82], [3.07, 0.79, 25.1], [2.3, 6.87, 3.27], [4.69, 9.05, 3.68], [7.0, 7.42, 3.71], [9.32, 9.53, 4.01], [6.14, 5.06, 5.62], [8.48, 7.21, 5.94], [3.15, 5.58, 6.06], [5.48, 7.74, 6.36], [3.13, 8.01, 7.97], [4.63, 5.36, 8.3], [7.81, 8.54, 8.35], [1.65, 5.88, 8.67], [6.97, 6.17, 10.28], [1.64, 8.32, 10.6], [4.0, 6.68, 10.75], [6.3, 8.89, 11.0], [3.92, 9.08, 12.68], [8.58, 9.68, 12.9], [5.54, 6.52, 13.01], [2.45, 6.84, 13.29], [4.14, 5.49, 15.1], [2.47, 8.48, 15.38], [6.94, 4.96, 15.56], [5.39, 7.75, 15.72], [7.66, 7.44, 17.23], [5.51, 5.33, 17.74], [3.18, 6.89, 17.66], [0.89, 4.68, 18.04], [4.07, 9.35, 19.67], [1.78, 7.18, 19.96], [7.07, 8.8, 20.11], [4.7, 6.64, 20.4], [7.08, 6.43, 22.0], [5.6, 9.08, 22.35], [2.42, 5.89, 22.42], [8.6, 8.56, 22.76], [3.26, 8.29, 24.32], [8.58, 6.2, 24.61], [6.21, 7.79, 24.82], [3.92, 5.6, 25.09], [5.32, 0.3, 3.06], [3.8, 1.78, 4.24], [2.29, 3.24, 5.4], [8.48, 4.74, 6.56], [6.14, 1.42, 7.73], [4.63, 2.9, 8.9], [3.15, 4.35, 10.1], [0.81, 1.05, 11.28], [6.98, 2.56, 12.35], [5.52, 4.04, 13.63], [7.22, 2.25, 14.82], [3.16, 4.36, 17.05], [4.83, 3.0, 18.29], [6.3, 1.5, 19.44], [0.04, 0.06, 20.6], [2.42, 3.41, 21.82], [3.92, 1.94, 22.97], [5.4, 0.51, 24.16], [7.75, 3.88, 25.31], [6.16, 5.11, 3.06], [4.64, 6.58, 4.24], [3.13, 8.05, 5.41], [9.32, 9.54, 6.56], [6.98, 6.21, 7.75], [5.46, 7.7, 8.9], [3.97, 9.16, 10.11], [1.63, 5.83, 11.2], [7.78, 7.37, 12.29], [6.22, 8.91, 13.55], [7.67, 7.28, 14.71], [3.99, 9.36, 17.1], [5.48, 7.8, 18.31], [7.06, 6.35, 19.46], [0.93, 4.87, 20.63], [3.24, 8.22, 21.78], [4.75, 6.75, 22.95], [6.24, 5.32, 24.16], [8.6, 8.68, 25.31], [1.33, 2.25, 16.06]]}, "notes_on_the_results": {"doubts": ["For Pd in place of Cu, with one Cu vacancy, at the boundary: its route along [01-1] passes a form with an atom on another element's site, and such routes weren't sought systematically.", "For Pd in place of Cu, with one Cu vacancy, at the boundary: its route along the normal to [01-1] passes a form with an atom on another element's site, and such routes weren't sought systematically.", "For Pd in place of Cu, with one Cu vacancy, in the perfect crystal: its route in any direction passes a form with an atom on another element's site, and such routes weren't sought systematically."]}, "run_times": ["search for forms and paths on the learned potential PET-MAD, 2 runs (143 atoms): 64 to 8,038 s each on 16 vCPUs (AMD EPYC, AMD EPYC 9755).", "r²SCAN relaxations of forms, paths and saddles in the DFT code, 24 runs (143 atoms): 8 to 175 s each on one H100.", "force constants on the learned potential PET-MAD, from which DFT's optimiser starts, 19 runs (143 atoms): 33 to 391 s each on 8 vCPUs (AMD EPYC, AMD EPYC 9755).", "search for forms and paths on the learned potential PET-MAD, 20 runs (95 to 143 atoms): 2 to 2,648 s each on 8 vCPUs (AMD EPYC, AMD EPYC 9755, Intel Xeon).", "r²SCAN single point, with a search for lower electronic states, in the DFT code, 6 runs (143 atoms): 33 to 43 s each on one H100.", "PBEsol stresses of the perfect crystal, for its lattice, in the DFT code (6 atoms): 51 s on 16 vCPUs (AMD EPYC).", "PBEsol single point, with a search for lower electronic states, in the DFT code, 3 runs (143 atoms): 17 to 19 s each on one H100.", "RPBE stresses of the perfect crystal, for its lattice, in the DFT code (6 atoms): 49 s on 16 vCPUs (AMD EPYC).", "RPBE single point, with a search for lower electronic states, in the DFT code, 3 runs (143 atoms): 20 to 23 s each on one H100.", "r²SCAN single point, with a search for lower electronic states, in the DFT code (144 atoms): 30 s on one H200.", "PBEsol single point, with a search for lower electronic states, in the DFT code (144 atoms): 15 s on one H200.", "RPBE single point, with a search for lower electronic states, in the DFT code (144 atoms): 20 s on one H200.", "r²SCAN relaxations of forms, paths and saddles in the DFT code, 8 runs (95 atoms): 198 to 485 s each on 8 vCPUs (AMD EPYC 9755).", "r²SCAN single point, with a search for lower electronic states, in the DFT code, 8 runs (95 to 96 atoms): 247 to 554 s each on 8 vCPUs (AMD EPYC, AMD EPYC 9755).", "PBEsol single point, with a search for lower electronic states, in the DFT code, 3 runs (95 to 96 atoms): 120 to 208 s each on 8 vCPUs (AMD EPYC, AMD EPYC 9755).", "RPBE single point, with a search for lower electronic states, in the DFT code, 3 runs (95 to 96 atoms): 129 to 166 s each on 8 vCPUs (AMD EPYC, AMD EPYC 9755)."]}